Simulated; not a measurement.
{"formula": "SrRuO3", "space_group": "Pnma", "property": "dilute substitutional solute", "of": {"solute": "Co"}, "method": {"name": "r²SCAN supercell, relaxed in a fixed cell and corrected for its strain", "program": "dft", "known_error": "In pure non-magnetic metals, plain r²SCAN missed 22 measured heats of solution by 0.13 eV on average and up to 0.5, 32 changes of volume by 0.6 Å³ and up to 3.8, with transition metals' the worst, and 18 bindings with a vacancy by 0.07 eV and up to 0.2, and all three heats at saturation were 0.3 to 0.7 eV too high; no compound was checked; no magnet was checked in this functional."}, "notes": ["One atom of Co took the place of one of Ru or Sr or O in a ferromagnetic supercell of 80 atoms that repeats every 11.1 Å, and the atoms were relaxed in the fixed cell. Each of four unlike sites was calculated.", "No site between the atoms was calculated. Each relaxation kept its starting symmetry, so a lower form with less would have been missed. Zero-point motion and the entropy of vibrations are left out.", "An element's sites are numbered in the order in which the structure lists them.", "The remaining notes are on the crystal's structure and ground state.", "Without a U, r²SCAN can turn an insulating oxide or halide with moments into a metal.", "r²SCAN can give a metal moments that are too large, or that the real one lacks, and can choose the wrong order."], "caution": "The crystal's structure or ground state is in some doubt; see the notes after the results.", "structure": {"cell": {"a": 5.544, "b": 7.846, "c": 5.579}, "sites": [["Sr", "4c", 0.0231, 0.25, 0.4966], ["Ru", "4a", 0, 0, 0], ["O", "4c", 0.4957, 0.25, 0.5564], ["O", "8d", 0.2208, 0.5294, 0.721]], "relaxed_in": "r²SCAN", "starting_structure": "a calculated one from the Materials Project"}, "values": {"replaces": "Ru", "heat_of_solution_from_its_element_eV": -2.02, "chemical_potential_of_the_replaced_atom_for_that_heat_from_its_element_eV": -1.27, "heat_of_solution_at_saturation_eV": -0.2, "change_of_volume_Å3_per_solute_atom": -0.9, "solute_moment_μB": 2.6}, "ground_state": {"method": "r²SCAN", "program": "dft", "energy_above_hull_meV_per_atom": 0, "magnetic_order": "ferromagnetic"}, "notes_on_the_results": {"notes": ["Its heat of solution on Ru is −2.02 eV, counted from ferromagnetic fcc Co (space group Fm-3m, lower in r²SCAN than its usual form), so dissolving it gives off heat. That is for the growth of the host that favours the solute most, with a chemical potential, counted from the element at 0 K, of −1.27 eV for Ru, in equilibrium with solid Sr₅Ru₄O₁₅ (structure by analogy). It would be 0.49 eV on Sr, 3.97 eV on O1 and 4.12 eV on O2, in the growth that favours each. So those differences aren't site preferences. In a growth in which the host is poorest in Ru, the Co prefers the site of Ru to that of Sr by 2.51 eV. In a growth in which the host is poorest in Sr, the Co prefers the site of Ru to that of Sr by 2.51 eV. In a growth in which the host is poorest in O, the Co prefers the site of Ru to that of Sr by 2.46 eV. At saturation the heat on Ru is −0.20 eV, with chemical potentials, counted from the elements at 0 K, of −0.56 eV for Co and 0.00 eV for Ru, in equilibrium with solid Sr₃CoRu₂O₉ from Alexandria. That heat depends on how stable solid Sr₃CoRu₂O₉ really is, for which only a predicted structure was used. With little or no cost even then, it may dissolve far beyond the dilute limit, or form a compound that isn't listed. r²SCAN puts the magnetic metal Co too low in energy beside many of its compounds, so a heat that is counted from it may be some tenths of an eV too high, above all where the solute loses its moment.", "Relaxing moves the nearest atoms: 6 O by 0.02 Å outwards on average. By the cell's stress and the host's bulk modulus, each atom of Co would shrink the crystal by 0.9 Å³, or 7% of a mean atom's volume. The Co has a moment of 2.63 μB, along the host's. It changes the crystal's net moment by +3.00 μB.", "With the Co on O1, a check fails. Of the 35 atoms over 5.0 Å away, it moves 4 by more than the 0.5 Å that is allowed. The largest such move is O's 0.51 Å, so the supercell may be too small for it, or the crystal unstable. With the Co on O2, a check fails. Of the 33 atoms over 5.0 Å away, it moves 5 by more than the 0.5 Å that is allowed. The largest such move is O's 0.52 Å, so the supercell may be too small for it, or the crystal unstable. That bears on no value, but does on any figure above for that site or pair.", "The remaining notes are on the crystal's structure and ground state.", "The ground state leaves out spin–orbit coupling, which is strong on Ru, and can change or remove the moments, and with them the order and any gap."]}, "run_times": {"this_property": ["Choice of a supercell: 3 s on 16 vCPUs (AMD EPYC).", "r²SCAN single point (20 atoms, 576 k-points, spin-polarised): 87 s on 4 vCPUs (Intel Xeon 6975P-C).", "r²SCAN single point, 15 runs (spin-polarised): from 32 s (20 atoms, 576 k-points) to 12 min (80 atoms, 144 k-points) on 16 vCPUs (AMD EPYC), summing to 64 min.", "r²SCAN single point (80 atoms, 144 k-points, spin-polarised): 6.9 min on 32 vCPUs (AMD EPYC).", "r²SCAN relaxation in a fixed cell, 11 runs (80 atoms, 16 k-points, spin-polarised): from 74 s (4 steps) to 6.9 min (13 steps) on 16 vCPUs (AMD EPYC), summing to 30 min.", "Together these used 29 vCPU-hours.", "Its runs, timed or not, include those on the perfect crystal, but not any shared ones behind its elements' energies and its competing phases."]}}